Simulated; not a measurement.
{"formula": "Co5Ga", "space_group": "C2/m", "property": "surface energy and work function", "of": {"face": "(1 1 0)", "termination": "half a plane of Ga, with Co at 0.61 Å beneath it as cut"}, "method": {"name": "r²SCAN on a slab", "program": "dft", "known_error": "In our r²SCAN tests on four faces of Fe and Ni, work functions were 0.25 to 1.0 eV too low, and Fe's mean surface energy matched measurement; other magnets' are untested."}, "notes": ["The slab was started in the crystal's magnetic order, and no other was tried at the face.", "The surface stress is rough: in our test on one face of a metal, it went from 0.8 to 1.9 N/m with the mesh and the thickness.", "The moments are sizes, for each element's outermost atoms, however deep those lie. Each is within a sphere whose radius is about 0.4 of its atom's shortest bond, so a change in that bond at the face changes the value by that alone.", "The cut leaves half of one plane on each side, and a face that ends in a whole plane can have very different values.", "The cut breaks 37.3 Co–Co (2.50 to 2.57 Å) and 32.0 Co–Ga (2.52 to 2.53 Å) bonds per nm², for the two new faces together.", "The slab is bare and stoichiometric. A learned potential (PET-OMat) chose its cut and starting positions, from which r²SCAN relaxed it. A reconstruction may have been missed, and no other thickness was tried.", "The remaining notes are on the crystal's structure and ground state.", "r²SCAN puts the magnetic metals Cr, Fe and Co too low in energy beside many of their compounds, so one that has been made can seem unstable, most of all where that element is among its competing phases.", "r²SCAN can give a metal moments that are too large, or that the real one lacks, and can choose the wrong order."], "structure": {"cell": {"a": 4.374, "b": 7.557, "c": 4.357, "beta": 109.63}, "sites": [["Co", "2a", 0, 0, 0], ["Co", "4g", 0, 0.3301, 0], ["Co", "4h", 0, 0.1665, 0.5], ["Ga", "2d", 0, 0.5, 0.5]], "relaxed_in": "r²SCAN", "starting_structure": "a calculated one from the Alexandria database", "slab": {"atoms": 36, "thickness_A": 10.9, "surface_cell": {"a": 4.36, "b": 8.73, "gamma": 99.7}}}, "values": {"surface_energy_J_per_m2": 2.24, "work_function_eV": 4.54, "tensile_surface_stress_averaged_over_directions_N_per_m": 2.4, "outer_atoms_move_out_from_slab_middle_A": {"Ga": -0.09}, "moment_within_spheres_of_topmost_atoms_μB": {"Co": 2.04}, "their_moment_within_spheres_in_the_crystal_μB": {"Co": 1.83}}, "ground_state": {"method": "r²SCAN", "program": "dft", "energy_above_hull_meV_per_atom": 49, "magnetic_order": "ferromagnetic"}, "notes_on_the_results": {"notes": ["Another cut of this face gives 2.25 J/m², as the mean of its two sides.", "The remaining notes are on the crystal's structure and ground state.", "Another structure of this formula, one from Alexandria in space group C2/m too but with its atoms arranged differently, lies 8 meV per atom below the crystal."]}, "run_times": {"this_property": ["The learned potential PET-OMat, first guess at the structure, which DFT may not use (6 atoms): 9 s on 4 vCPUs (Intel Xeon).", "The learned potential PET-OMat, screening and relaxations of candidate slabs, 3 runs (at most 96 atoms): from 30 s (1 face) to 2.7 min (14 faces) on 16 vCPUs (AMD EPYC), summing to 3.9 min.", "r²SCAN relaxation in a fixed cell, 5 runs (spin-polarised, cell with vacuum): from 1.7 min (18 atoms, 81 k-points, 4 steps) to 4.5 min (36 atoms, 45 k-points, 5 steps) on 16 vCPUs (Intel Xeon), summing to 15 min.", "r²SCAN single point, 10 runs (spin-polarised): from 37 s (6 atoms, 2,704 k-points) to 5.2 min (18 atoms, 169 k-points, cell with vacuum) on 16 vCPUs, summing to 27 min.", "Together these used 12 vCPU-hours.", "These runs were for 5 cuts of its faces together."]}}